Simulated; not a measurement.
{"material": "amorphous Sr₀.₆La₀.₄O₁.₂ on 4H-SiC", "family": "amorphous insulators on GaN and silicon carbide", "design": {"channel": "4H-SiC", "host": "Sr", "guest": "La", "share": 0.4, "nitrogen": 0}, "what": "one cell of amorphous Sr₀.₆La₀.₄O₁.₂", "formula": "La18Sr27O54", "method": "Quenched from the melt with the learned potential PET-MAD, which also gave the vibrations, and relaxed with its cell in r²SCAN (our DFT code). The gap with vibrations is from one snapshot, so its difference from the gap at rest is noisy. A gap is at Γ. It passes over one filled level for every 20 anions, and up to as many empty ones that are spread over fewer than ten atoms. The optical permittivity is from r²SCAN in VASP.", "check_against_measurements": {"summary": "Barriers for holes were compared with 18 photoemission values from three groups, mostly of simple oxides on GaN. A change of insulator within one group's values was 0.63 eV off, against 1.03 eV for predicting no change, but among the metal oxides alone it was hardly better than predicting no change. Barriers for electrons failed the same check (1.6 eV off, no better than no change), and oxynitrides, the interface's own dipole and the other properties are unchecked.", "properties": {"barrier for holes": {"bar": "missed, with an error in a change of 0.63 eV, where 0.5 was allowed and predicting no change gives 1.03", "least_change_taken_as_resolved": "0.65 eV"}}, "failed": {"barrier for electrons": "an error in a change of 1.63 eV, against a bar of 0.50 and 1.60 for predicting no change"}}, "known_limit": "Against 12 measured cases on GaN and SiC, ten of this method's conduction edges were within about 0.8 eV, as often high as low. MgO's was about 3 eV too low, and that of an oxide of Al and Ti 1.5 eV too high. So a change in the barrier for electrons between insulators was no better than predicting none.", "caveats": ["By our own rule, a cell is partly crystallised if its cations' strongest Bragg peak is over half a perfect crystal's. Glassy ones have 0.15 to 0.4 of it, and some lie between.", "The hybrid's gaps of these glasses can miss those of real films by about 2 eV either way. Silica's is 9.9 eV against a measured 8.9 (Afanas'ev and Stesmans, 2000), and MgO's barriers on GaN are 2.3 eV for holes and 0.1 for electrons, against a measured 1.2 and 2.8 (Supardan and colleagues, 2019)."], "quench_ps": 13.8, "partly_crystallised": false, "density_g_cm3": 4.795, "optical_permittivity_zz": 3.474, "gap_ev": {"r2scan": 2.768, "hse06": 3.687, "dielectric_dependent_pbe0": 4.724, "dielectric_dependent_pbe0_with_vibrations": 4.433}, "cations": {"La": {"anions_around": 5.0, "median_bond_angstrom": 2.375}, "Sr": {"anions_around": 5.185, "median_bond_angstrom": 2.515}}, "largest_force_left_ev_angstrom": 0.065, "structure_from_learned_potential": {"lattice_angstrom": [[12.571, 0.0, 0.0], [0.0, 12.571, 0.0], [0.0, 0.0, 12.571]], "sites_fractional": [["Sr", 0.3224, 0.1393, 0.6949], ["Sr", 0.4078, 0.6113, 0.4109], ["O", 0.3135, 0.83, 0.0225], ["La", 0.6595, 0.18, 0.2094], ["La", 0.4012, 0.0898, 0.3597], ["O", 0.0709, 0.8856, 0.4937], ["Sr", 0.8327, 0.3468, 0.5368], ["La", 0.2953, 0.3439, 0.4459], ["O", 0.5904, 0.8042, 0.2017], ["O", 0.5633, 0.8065, 0.9197], ["Sr", 0.1247, 0.093, 0.4944], ["O", 0.7823, 0.247, 0.0773], ["Sr", 0.9988, 0.5777, 0.7055], ["La", 0.589, 0.2136, 0.8588], ["O", 0.7125, 0.3559, 0.8685], ["O", 0.1004, 0.0299, 0.0764], ["O", 0.7909, 0.8646, 0.9776], ["Sr", 0.1643, 0.8507, 0.1251], ["O", 0.1812, 0.224, 0.8346], ["O", 0.1423, 0.4569, 0.746], ["La", 0.6852, 0.6197, 0.5149], ["Sr", 0.6754, 0.6292, 0.2266], ["Sr", 0.4362, 0.519, 0.9366], ["O", 0.081, 0.0455, 0.6933], ["O", 0.6578, 0.4349, 0.5743], ["O", 0.7496, 0.0144, 0.2088], ["O", 0.5528, 0.5871, 0.0698], ["O", 0.5955, 0.573, 0.8052], ["La", 0.9347, 0.8075, 0.8681], ["O", 0.7063, 0.2251, 0.3993], ["Sr", 0.8853, 0.0696, 0.6774], ["O", 0.5404, 0.7205, 0.5656], ["La", 0.6458, 0.9195, 0.0717], ["O", 0.3559, 0.4475, 0.307], ["La", 0.8762, 0.2897, 0.9037], ["Sr", 0.8678, 0.1163, 0.3879], ["Sr", 0.4176, 0.9426, 0.9076], ["Sr", 0.5006, 0.4204, 0.6786], ["O", 0.7965, 0.9818, 0.4971], ["La", 0.4414, 0.8834, 0.5532], ["O", 0.2625, 0.5518, 0.0158], ["O", 0.582, 0.0479, 0.9525], ["Sr", 0.4257, 0.7225, 0.1305], ["Sr", 0.247, 0.5822, 0.6436], ["La", 0.5857, 0.377, 0.3945], ["Sr", 0.6571, 0.4173, 0.0455], ["O", 0.9683, 0.1884, 0.2315], ["O", 0.4529, 0.2439, 0.4429], ["O", 0.7888, 0.7191, 0.3867], ["O", 0.96, 0.2001, 0.5382], ["O", 0.9888, 0.3995, 0.0037], ["O", 0.8559, 0.6004, 0.5825], ["O", 0.5361, 0.9905, 0.4403], ["O", 0.2624, 0.9734, 0.8042], ["O", 0.8489, 0.8803, 0.7273], ["O", 0.3583, 0.6346, 0.7899], ["Sr", 0.2128, 0.5194, 0.1955], ["La", 0.9638, 0.58, 0.0443], ["O", 0.3015, 0.0076, 0.5426], ["O", 0.0916, 0.7488, 0.7538], ["Sr", 0.8966, 0.3679, 0.1982], ["O", 0.8366, 0.4469, 0.3726], ["O", 0.7958, 0.5529, 0.0964], ["O", 0.5009, 0.9184, 0.7186], ["Sr", 0.1776, 0.3897, 0.9396], ["Sr", 0.4129, 0.3203, 0.1497], ["Sr", 0.7619, 0.498, 0.7512], ["O", 0.3746, 0.4771, 0.5474], ["Sr", 0.6794, 0.9468, 0.8021], ["Sr", 0.6875, 0.8952, 0.3579], ["O", 0.4891, 0.2317, 0.7059], ["O", 0.0174, 0.5422, 0.2244], ["O", 0.2935, 0.7546, 0.5409], ["O", 0.2722, 0.71, 0.2685], ["O", 0.9113, 0.3746, 0.7238], ["O", 0.7068, 0.1249, 0.7319], ["O", 0.0528, 0.7477, 0.0125], ["La", 0.0791, 0.2928, 0.6886], ["La", 0.1672, 0.7504, 0.4161], ["O", 0.2188, 0.3245, 0.1206], ["O", 0.2331, 0.1712, 0.3446], ["Sr", 0.219, 0.7039, 0.9073], ["O", 0.2136, 0.2478, 0.5777], ["La", 0.5067, 0.7227, 0.7565], ["O", 0.6013, 0.3538, 0.2171], ["La", 0.1417, 0.1805, 0.1851], ["La", 0.1739, 0.89, 0.6627], ["Sr", 0.8886, 0.8267, 0.5485], ["La", 0.1185, 0.0663, 0.8838], ["O", 0.9382, 0.1153, 0.8925], ["O", 0.584, 0.561, 0.3757], ["O", 0.4794, 0.1407, 0.2068], ["O", 0.4883, 0.3381, 0.9715], ["La", 0.9352, 0.5877, 0.388], ["Sr", 0.6933, 0.6689, 0.9582], ["O", 0.0986, 0.6019, 0.4953], ["Sr", 0.6144, 0.1333, 0.5621], ["Sr", 0.8975, 0.0677, 0.084], ["O", 0.8762, 0.6318, 0.8651]]}, "structure_after_r2scan": {"lattice_angstrom": [[12.747, -0.298, -0.276], [-0.298, 12.678, -0.382], [-0.276, -0.382, 12.304]], "sites_fractional": [["Sr", 0.32, 0.1459, 0.6969], ["Sr", 0.4207, 0.6034, 0.4208], ["O", 0.3117, 0.8297, 0.0288], ["La", 0.6303, 0.1647, 0.1573], ["La", 0.3985, 0.083, 0.3581], ["O", 0.0867, 0.868, 0.4739], ["Sr", 0.8364, 0.3569, 0.5334], ["La", 0.3019, 0.3325, 0.4452], ["O", 0.5936, 0.8036, 0.2097], ["O", 0.5705, 0.8081, 0.9219], ["Sr", 0.1201, 0.0801, 0.4916], ["O", 0.7724, 0.2423, 0.0564], ["Sr", 0.0006, 0.5796, 0.7053], ["La", 0.5906, 0.2125, 0.8636], ["O", 0.7054, 0.3627, 0.8647], ["O", 0.0899, 0.026, 0.0595], ["O", 0.8032, 0.8831, 0.982], ["Sr", 0.1593, 0.8654, 0.1189], ["O", 0.1701, 0.2338, 0.8264], ["O", 0.1433, 0.4743, 0.7589], ["La", 0.6878, 0.6252, 0.53], ["Sr", 0.6725, 0.637, 0.2364], ["Sr", 0.4324, 0.5132, 0.9303], ["O", 0.0661, 0.0167, 0.683], ["O", 0.6588, 0.4351, 0.5741], ["O", 0.7387, 0.0286, 0.2132], ["O", 0.5547, 0.5868, 0.0659], ["O", 0.5966, 0.5759, 0.795], ["La", 0.9344, 0.8102, 0.8629], ["O", 0.7061, 0.2334, 0.4256], ["Sr", 0.8804, 0.0729, 0.6687], ["O", 0.5397, 0.7263, 0.5618], ["La", 0.6522, 0.9047, 0.0762], ["O", 0.3606, 0.436, 0.3095], ["La", 0.8682, 0.2907, 0.8912], ["Sr", 0.8553, 0.133, 0.3745], ["Sr", 0.415, 0.9432, 0.9163], ["Sr", 0.509, 0.4158, 0.6787], ["O", 0.8246, 0.9884, 0.4848], ["La", 0.438, 0.8847, 0.5538], ["O", 0.275, 0.552, 0.0253], ["O", 0.5876, 0.0548, 0.984], ["Sr", 0.421, 0.7163, 0.1314], ["Sr", 0.2487, 0.5792, 0.6416], ["La", 0.5911, 0.366, 0.3901], ["Sr", 0.6569, 0.423, 0.0495], ["O", 0.9691, 0.1843, 0.2197], ["O", 0.4551, 0.2408, 0.45], ["O", 0.787, 0.7192, 0.4054], ["O", 0.9647, 0.2066, 0.5429], ["O", 0.9807, 0.4125, 0.0138], ["O", 0.8573, 0.5688, 0.5753], ["O", 0.5349, 0.9943, 0.4469], ["O", 0.2649, 0.9907, 0.807], ["O", 0.8355, 0.873, 0.7206], ["O", 0.357, 0.6404, 0.8002], ["Sr", 0.2205, 0.5165, 0.2023], ["La", 0.9608, 0.5953, 0.0595], ["O", 0.3026, 0.006, 0.5444], ["O", 0.0872, 0.7558, 0.7555], ["Sr", 0.8966, 0.3494, 0.1828], ["O", 0.8654, 0.4267, 0.3577], ["O", 0.7947, 0.5716, 0.106], ["O", 0.4965, 0.9143, 0.7292], ["Sr", 0.1622, 0.3956, 0.9455], ["Sr", 0.4056, 0.3194, 0.1446], ["Sr", 0.7641, 0.4965, 0.7522], ["O", 0.3763, 0.4738, 0.5563], ["Sr", 0.6834, 0.9486, 0.8078], ["Sr", 0.684, 0.9051, 0.3699], ["O", 0.4927, 0.2291, 0.7089], ["O", 0.0484, 0.6077, 0.245], ["O", 0.2929, 0.7491, 0.5495], ["O", 0.3055, 0.692, 0.2857], ["O", 0.9123, 0.3776, 0.7308], ["O", 0.7088, 0.126, 0.7431], ["O", 0.0531, 0.7478, 0.0082], ["La", 0.0803, 0.3059, 0.6792], ["La", 0.1683, 0.7241, 0.4019], ["O", 0.2093, 0.3234, 0.1209], ["O", 0.2292, 0.1503, 0.3419], ["Sr", 0.2132, 0.6915, 0.9095], ["O", 0.2129, 0.2454, 0.5767], ["La", 0.5029, 0.7214, 0.7533], ["O", 0.6016, 0.3387, 0.2059], ["La", 0.139, 0.1749, 0.1806], ["La", 0.1816, 0.881, 0.6583], ["Sr", 0.9062, 0.8394, 0.5398], ["La", 0.1127, 0.0723, 0.869], ["O", 0.9368, 0.1241, 0.8806], ["O", 0.5959, 0.5536, 0.3817], ["O", 0.4512, 0.1395, 0.1989], ["O", 0.4893, 0.3352, 0.9696], ["La", 0.9314, 0.5847, 0.3954], ["Sr", 0.6931, 0.6664, 0.957], ["O", 0.0924, 0.5946, 0.506], ["Sr", 0.6075, 0.1494, 0.5686], ["Sr", 0.888, 0.0646, 0.0648], ["O", 0.8704, 0.6381, 0.8688]]}, "run_times": ["r²SCAN and HSE06 on the channel's crystal in our DFT code (8 atoms): 8 s on 16 vCPUs (Intel Xeon).", "melt, quench and vibrations of the glass with PET-MAD, 6 runs (99 atoms): 1,492 to 2,119 s each on 4 vCPUs (AMD EPYC).", "r²SCAN relaxation of the glass in our DFT code, 6 runs (99 atoms): 334 to 785 s each on 16 vCPUs (AMD EPYC, Intel Xeon).", "levels of the glass in our DFT code, once with HSE06 and twice with dielectric-dependent PBE0, 6 runs (99 atoms): 349 to 978 s each on 16 vCPUs (AMD EPYC, Intel Xeon).", "melt and quench of the insulator on the channel with PET-MAD, 10 runs (268 atoms): 1,048 to 1,860 s each on 16 vCPUs (AMD EPYC).", "r²SCAN relaxation of the stack in our DFT code, 10 runs (364 atoms): 319 to 863 s each on 16 vCPUs (Intel Xeon)."]}